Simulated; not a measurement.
{"formula": "PbI2", "space_group": "P-3m1", "property": "Seebeck coefficient against doping and temperature", "of": {"carriers": "holes"}, "method": {"name": "Boltzmann equation at a constant relaxation time, on HSE06's bands with spin–orbit coupling, as our own script fitted them to its levels and r²SCAN's", "program": "The DFT code and BoltzTraP2 26.3.1", "known_error": "In our only tests with gaps over 1 eV in r²SCAN, on three oxides and TiCoSb, whose gaps reach 2.2 eV, it fell short of all 14 measured coefficients, typically by a third."}, "notes": ["BoltzTraP2 interpolated the bands from 103 k-points that symmetry leaves distinct, and misses further points near the edges by about 1 meV.", "Each mass is that of one parabolic band with as many holes and the same conductivity or Seebeck coefficient.", "The values without an axis are for grains of all orientations side by side.", "While one sign of carrier conducts, the coefficient depends on how the relaxation time changes with energy, and not on its length. The second set of values has scattering in proportion to the density of states, which in doped crystals missed measurements by more, nearly always falling short, and sometimes had the wrong sign.", "Doping only moves the Fermi level in the static crystal's bands, which is crude at 10²¹ per cm³. Phonon drag and polarons are left out, and whether the crystal can be so doped or so heated isn't calculated.", "The remaining notes are on the crystal's structure and ground state.", "Without spin–orbit coupling, the gap in r²SCAN+rVV10 of a halide of Tl or Pb is typically about 10% too narrow.", "With spin–orbit coupling a gap in r²SCAN+rVV10 is usually too narrow, so it needn't be nearer the real one than the gap without."], "caution": "Some of these results are doubtful; see the notes after them.", "values": {"net_doping_per_cm3": [1e+18, 1e+19, 1e+20, 1e+21], "seebeck_coefficient_microvolt_per_K": {"300 K": [460, 273, 154, 74], "600 K": [648, 453, 276, 135], "900 K": [736, 539, 346, 174]}, "seebeck_coefficient_with_scattering_by_density_of_states_microvolt_per_K": {"300 K": [367, 178, 35, 21], "600 K": [496, 300, 125, 41], "900 K": [588, 391, 203, 74]}, "seebeck_coefficient_by_axis_microvolt_per_K": {"a": {"300 K": [460, 274, 157, 74], "600 K": [650, 455, 278, 134], "900 K": [736, 538, 346, 172]}, "c": {"300 K": [460, 272, 148, 74], "600 K": [643, 448, 271, 136], "900 K": [736, 539, 347, 178]}}, "conductivity_over_relaxation_time_1e18_per_ohm_m_s": {"300 K": [0.038, 0.37, 3.2, 26], "600 K": [0.03, 0.29, 2.8, 23], "900 K": [0.024, 0.24, 2.4, 21]}, "conductivity_over_relaxation_time_by_axis_1e18_per_ohm_m_s": {"a": {"300 K": [0.039, 0.38, 3.3, 28], "600 K": [0.031, 0.31, 2.9, 25], "900 K": [0.025, 0.25, 2.5, 22]}, "c": {"300 K": [0.036, 0.35, 3.0, 23], "600 K": [0.027, 0.27, 2.5, 21], "900 K": [0.022, 0.22, 2.1, 19]}}, "fermi_level_below_the_valence_band_top_eV": {"300 K": [-0.07, 0.0, 0.09, 0.22], "600 K": [-0.22, -0.1, 0.03, 0.2], "900 K": [-0.42, -0.24, -0.05, 0.16]}, "conductivity_mass_in_electron_masses": {"300 K": [0.74, 0.76, 0.89, 1.1], "600 K": [0.95, 0.96, 1.0, 1.2], "900 K": [1.2, 1.2, 1.2, 1.4]}, "seebeck_mass_in_electron_masses": {"300 K": [0.77, 0.82, 1.4, 2.6], "600 K": [1.7, 1.7, 1.9, 2.6], "900 K": [2.2, 2.2, 2.3, 2.5]}, "highest_power_factor_over_relaxation_time_1e10_W_per_m_K2_s": {"300 K": 16, "600 K": 43, "900 K": 63}, "doping_at_that_power_factor_per_cm3": {"300 K": 6e+20, "600 K": 1e+21, "900 K": 1e+21}, "seebeck_coefficient_at_that_power_factor_microvolt_per_K": {"300 K": 99, "600 K": 135, "900 K": 174}, "with_a_coefficient_of_at_least_100_microvolt_per_K": {"highest_power_factor_over_relaxation_time_1e10_W_per_m_K2_s": {"300 K": 16}, "doping_at_that_power_factor_per_cm3": {"300 K": 5e+20}, "seebeck_coefficient_at_that_power_factor_microvolt_per_K": {"300 K": 101}}, "gap_of_these_bands_eV": 2.04}, "structure": {"cell": {"a": 4.56, "c": 7.053}, "sites": [["Pb", "1a", 0, 0, 0], ["I", "2d", "1/3", "2/3", 0.2667]], "relaxed_in": "r²SCAN+rVV10", "starting_structure": "a measured one from the Crystallography Open Database"}, "ground_state": {"method": "r²SCAN+rVV10", "program": "dft", "energy_above_hull_meV_per_atom": 0, "magnetic_order": "none"}, "notes_on_the_results": {"notes": ["The bands are r²SCAN's, corrected by a fit to HSE06's own levels at 57 k-points. Near the edges the fit misses a point that is left out of it by about 1 meV, on average.", "The bands have a gap of 2.04 eV, against a gap of 1.75 eV in r²SCAN with spin–orbit coupling.", "Within 0.3 eV of their top, the valence bands have maxima at A (one valley) and at H (2 valleys, 0.23 eV lower). Valleys with a barrier of under 15 meV between them count as one.", "The highest power factor is sought among the dopings of 10¹⁷ to 10²¹ per cm³ that give the coefficient the carriers' own sign, and leave the Fermi level within 0.5 eV of the gap. At 600 and 900 K it is still rising at one of those limits. At 300 K its coefficient is under 100 μV/K in size, so the carriers' own conduction of heat would leave a poor thermoelectric."]}, "run_times": {"this_property": ["r²SCAN single point, 2 runs (3 atoms): 5 s (100 k-points) and 8 s (384 k-points) on 4 vCPUs (AMD EPYC).", "r²SCAN single point with band energies, 2 runs (3 atoms, 100 k-points): 5 s (bands at 7 k-points) and 8 s (bands at 68 k-points) on 4 vCPUs (AMD EPYC).", "r²SCAN+SOC single point with band energies, 4 runs (3 atoms, 100 k-points): from 10 s (bands at 9 k-points) to 20 s (bands at 71 k-points) on 4 vCPUs (Intel Xeon), summing to 64 s.", "Gaussian-process model of a hybrid's correction to the bands, 3 runs: 1 to 2 s each on 4 vCPUs (AMD EPYC), summing to 5 s.", "HSE06+SOC single point with band energies, 2 runs (3 atoms, 48 k-points, light settings): 71 s (bands at 20 k-points) and 95 s (bands at 28 k-points) on 16 vCPUs (Intel Xeon).", "BoltzTraP2, band interpolation and Boltzmann transport (3 atoms, 5 bands, 103 irreducible k-points): 7 s on 4 vCPUs (AMD EPYC).", "BoltzTraP2, band interpolation and search for valleys (3 atoms, 5 bands, 103 irreducible k-points): 4 s on 4 vCPUs (AMD EPYC).", "Together these used 51 vCPU-minutes."]}}